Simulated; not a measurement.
{"formula": "Bi4As3Te", "space_group": "Pm", "property": "orbital make-up of the electronic states", "method": {"name": "r²SCAN+rVV10, with Löwdin's projections of the states", "program": "our DFT code", "known_error": "In our tests on 61 crystals, our DFT code and VASP agreed within 0.05 eV on a centre and 1 point on a share nine times in ten, but another choice of orbitals often changes a share by 10 to 60% of itself, and typically moves a centre by 0.1 eV, or by 0.3 for an early metal's d and 0.7 for a metal's p."}, "notes": ["Our DFT code projects the states on free atoms' orbitals, made orthogonal by Löwdin's method, and our own script averages over energy, so counts and shares are approximate.", "A shell's centre is the mean energy of the middle 80% of its filled states, over all its element's atoms, and its marks are the means around their 10% and 90% points. Its count includes its share of the bonds, so a formally empty shell has one too.", "Energies are from the Fermi level, and states are counted down to −17 eV. A shell may have gaps between its marks, so its centre is a mean and needn't be a level. Weight in a distant band can pull a mark far out, and the centre too.", "Densities of states are of both spins, and are converged to about 5%, except beside narrow peaks and in dips. Those at the Fermi level are averaged over about 0.1 eV, so beside a steep edge they take in its tail.", "The rest of the states lies in shells that aren't named, such as most elements' outer s, or in no orbital, as between the atoms.", "These states are calculated without spin–orbit coupling, which would split Bi 6p and Te 5p."], "structure": {"cell": {"a": 7.673, "b": 4.139, "c": 7.684, "beta": 106.82}, "sites": [["Bi", "1a", 0, 0, 0], ["Bi", "1a", 0.4686, 0, 0.4641], ["Bi", "1b", 0.0234, 0.5, 0.4838], ["Bi", "1b", 0.5097, 0.5, 0.0032], ["As", "1a", 0.2374, 0, 0.6874], ["As", "1a", 0.7381, 0, 0.1937], ["As", "1b", 0.2456, 0.5, 0.2037], ["Te", "1b", 0.7452, 0.5, 0.7007]], "relaxed_in": "r²SCAN+rVV10", "starting_structure": "a calculated one from the Alexandria database"}, "values": {"filled_shells": {"Bi 6s": {"electrons_per_atom": 1.9, "centre_eV": -11.34, "lower_mark_eV": -13.6, "upper_mark_eV": -5.6}, "Bi 6p": {"electrons_per_atom": 2.7, "centre_eV": -3.83, "lower_mark_eV": null, "upper_mark_eV": -1.3}, "As 4s": {"electrons_per_atom": 1.8, "centre_eV": -10.98, "lower_mark_eV": -13.5, "upper_mark_eV": -6.3}, "As 4p": {"electrons_per_atom": 3.6, "centre_eV": -3.21, "lower_mark_eV": -7.5, "upper_mark_eV": -1.4}, "Te 5s": {"electrons_per_atom": 1.9, "centre_eV": -11.81, "lower_mark_eV": -13.5, "upper_mark_eV": -7.7}, "Te 5p": {"electrons_per_atom": 4.3, "centre_eV": -3.44, "lower_mark_eV": -6.5, "upper_mark_eV": -1.5}}, "states_at_the_fermi_level_per_eV_per_atom": 0.39, "mean_states_per_eV_per_atom_in_ranges_from_the_fermi_level": {"−1.5 to 0 eV": 0.26, "−0.3 to 0 eV": 0.29, "0 to 0.3 eV": 0.48, "0 to 1.5 eV": 0.58}, "shares_at_the_fermi_level_percent": {"Bi 6p": 69, "As 4p": 10, "As 4s": 7, "Te 5p": 6, "Te 5s": 2, "Bi 6s": 2, "the rest": 3}, "states_at_the_fermi_level_per_eV_per_atom_of_its_element": {"Bi 6s": 0.013, "Bi 6p": 0.54, "As 4s": 0.074, "As 4p": 0.11, "Te 5s": 0.061, "Te 5p": 0.19}}, "ground_state": {"method": "r²SCAN+rVV10", "program": "our DFT code", "energy_above_hull_meV_per_atom": 66, "magnetic_order": "none"}, "notes_on_the_results": {"notes": ["Part of Bi 6p lies far down, among the s bands, which pull its lower mark down to −9.5 eV, so that isn't given as a value.", "Within 1.5 eV of the Fermi level the density of states, per eV and atom and averaged over about 0.1 eV, is highest (0.66) at the lower end of that range. Within 1.5 eV of the Fermi level it is lowest (0.064) at −0.65 eV."]}, "run_times": {"this_property": ["Our DFT code, r²SCAN+rVV10 single point with density of states (8 atoms, 225 k-points, 1,296-point k-mesh for the density of states): 61 s on 16 vCPUs (AMD EPYC)."]}}